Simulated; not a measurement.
{"formula": "Li8TaNb7O24", "space_group": "R3", "property": "surface energy and band edges", "of": {"face": "(1 0 -1 0)", "terminations": ["4 O, with Li4TaNb3O4 at 0.14 Å beneath it as cut", "4 O, with Li4Nb4O4 at 0.22 Å beneath it as cut"]}, "method": {"name": "r²SCAN on a slab, with HSE06 for the band edges that are marked so", "program": "dft", "known_error": "In our tests on ten faces, ionisation energies were on average 0.4 eV off in HSE06 and 0.8 in r²SCAN, and up to 1.1 and 1.7 too low (MgO), and seven faces' affinities 0.3 and 0.4 eV off on average, and up to 0.9 and 1.2; the surface energy is untested."}, "notes": ["The band edges are the crystal's own, and leave out the face's states in the gap, which either side may hold.", "The slab's two sides differ, so its energy and stress are their means, and any pair of numbers is in the order of the terminations.", "The slab is bare and stoichiometric. A learned potential (PET-OMat) chose its cut and starting positions, from which r²SCAN relaxed it, with its middle held. A reconstruction may have been missed.", "The values leave out spin–orbit coupling.", "The remaining notes are on the crystal's structure and ground state.", "In a wide-gap oxide of Ti, V, Nb, Ta, Mo or W, the gap in r²SCAN is typically 0 to 15% below the measured edge of absorption, by our tests."], "caution": "Some of these results are doubtful; see the notes after them.", "structure": {"cell": {"a": 10.274, "c": 13.874}, "sites": [["Li", "3a", 0, 0, 0], ["Li", "3a", 0, 0, 0.4978], ["Li", "9b", 0.0001, 0.4999, 0.4984], ["Li", "9b", 0.1666, 0.8326, 0.3323], ["Ta", "3a", 0, 0, 0.7836], ["Nb", "3a", 0, 0, 0.2802], ["Nb", "9b", 0.0021, 0.5017, 0.281], ["Nb", "9b", 0.1666, 0.8334, 0.1135], ["O", "9b", 0.0222, 0.1717, 0.2171], ["O", "9b", 0.022, 0.3508, 0.7168], ["O", "9b", 0.0225, 0.6721, 0.2174], ["O", "9b", 0.0237, 0.8515, 0.7173], ["O", "9b", 0.1494, 0.4777, 0.217], ["O", "9b", 0.1497, 0.6719, 0.7173], ["O", "9b", 0.1616, 0.0185, 0.8834], ["O", "9b", 0.1615, 0.1445, 0.3839]], "relaxed_in": "r²SCAN", "starting_structure": "an ordered model of a disordered alloy, made by putting other elements into a structure from the Materials Project or the Crystallography Open Database and relaxing it with the learned potential PET-OMat", "slab": {"atoms": 240, "thickness_A": 17.8, "surface_cell": {"a": 10.27, "b": 13.87, "gamma": 90.0}}}, "values": {"mean_surface_energy_J_per_m2": 1.19, "ionisation_energy_eV": [8.32, 7.72], "electron_affinity_eV": [4.31, 3.71], "ionisation_energy_hse06_eV": [9.08, 8.46], "electron_affinity_hse06_eV": [4.04, 3.42], "filled_surface_states_above_valence_top_eV": 0.2, "empty_surface_states_below_conduction_bottom_eV": 0.56, "mean_tensile_surface_stress_averaged_over_directions_N_per_m": -0.1, "outer_atoms_move_out_from_slab_middle_A": [{"O": 0.81}, {"O": 0.74}]}, "ground_state": {"method": "r²SCAN", "program": "dft", "energy_above_hull_meV_per_atom": 0, "magnetic_order": "none"}, "notes_on_the_results": {"notes": ["Relaxing forms new Li–O bonds of 1.97 Å in place of severed ones.", "It moves O atoms by up to 1.5 Å, so the values are of a face that has rearranged, and may no longer end as it was cut.", "The cut breaks 11.2 Li–O (2.04 to 2.26 Å), 9.8 Nb–O (1.88 to 2.14 Å) and 1.4 Ta–O (1.90 to 2.10 Å) bonds per nm², for the two new faces together.", "Another cut of this face gives 1.21 J/m², as the mean of its two sides."]}, "run_times": {"this_property": ["The learned potential PET-OMat, first guess at the structure, which DFT may not use (40 atoms): 31 s on 4 vCPUs (AMD EPYC).", "The learned potential PET-OMat, screening and relaxations of candidate slabs, 8 runs: from 11 s (at most 128 atoms) to 12 min (at most 200 atoms, 6 faces) on 16 vCPUs, summing to 40 min.", "r²SCAN single point, 24 runs: from 19 s (40 atoms, 48 k-points) to 11 min (120 atoms, 64 k-points, cell with vacuum) on 16 vCPUs (AMD EPYC), summing to 70 min.", "r²SCAN single point, 4 runs (40 atoms): from 33 s to 44 s (both of those: 36 k-points) on 4 vCPUs (AMD EPYC), summing to 2.5 min.", "r²SCAN single point, 2 runs (240 atoms, 32 k-points, cell with vacuum): 11 to 14 min each on 32 vCPUs (AMD EPYC).", "r²SCAN relaxation in a fixed cell, 6 runs (cell with vacuum): from 2.3 min (160 atoms, 4 k-points, 8 steps) to 5.0 min (240 atoms, 4 k-points, 10 steps) on 16 vCPUs (AMD EPYC), summing to 21 min.", "r²SCAN single point with band energies, 3 runs (cell with vacuum): from 3.5 min (160 atoms, 6 k-points, bands at 17 k-points) to 7.5 min (240 atoms, 4 k-points, bands at 14 k-points) on 16 vCPUs (AMD EPYC), summing to 17 min.", "r²SCAN single point with band energies (40 atoms, 3×3×3 k-mesh, bands at 1 k-point): 15 s on 4 vCPUs (AMD EPYC).", "HSE06 single point with band energies (40 atoms, 3×3×3 k-mesh, bands at 3 k-points): 1.9 min on 16 vCPUs (AMD EPYC).", "HSE06 single point, 3 runs (cell with vacuum): from 41 min (120 atoms, 4 k-points) to 72 min (160 atoms, 2 k-points) on 32 vCPUs, summing to 2.7 h.", "Together these used 139 vCPU-hours.", "These runs were for 8 cuts of its faces together."]}}